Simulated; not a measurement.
{"formula": "La2YScBi4", "space_group": "P2/m", "property": "orbital make-up of the electronic states", "method": {"name": "r²SCAN+rVV10, with Löwdin's projections of the states", "program": "our DFT code", "known_error": "In our tests on 61 crystals, our DFT code and VASP agreed within 0.05 eV on a centre and 1 point on a share nine times in ten, but another choice of orbitals often changes a share by 10 to 60% of itself, and typically moves a centre by 0.1 eV, or by 0.3 for an early metal's d and 0.7 for a metal's p."}, "notes": ["Our DFT code projects the states on free atoms' orbitals, made orthogonal by Löwdin's method, and our own script averages over energy, so counts and shares are approximate.", "A shell's centre is the mean energy of the middle 80% of its filled states, over all its element's atoms, and its marks are the means around their 10% and 90% points. Its count includes its share of the bonds, so a formally empty shell has one too.", "Energies are from the Fermi level, and states are counted down to −12 eV, or −17 for La 5d, Y 4d, Sc 3d, Bi 6s and Bi 6p. A shell may have gaps between its marks, so its centre is a mean and needn't be a level. Weight in a distant band can pull a mark far out, and the centre too.", "Densities of states are of both spins, and are converged to about 5%, except beside narrow peaks and in dips. Those at the Fermi level are averaged over about 0.1 eV, so beside a steep edge they take in its tail.", "The rest of the states lies in shells that aren't named, such as most elements' outer s, or in no orbital, as between the atoms. Most metals' empty p shells aren't projected on, so their neighbours' counts and shares take in part of that weight.", "The d shells of La, Y and Sc are wide enough to take in part of the neighbours' states, so their weight in the filled states and at the Fermi level can be too high.", "The f shell of La is empty in the free atom, so its count is mixed in from other states, and its weight in the filled states and at the Fermi level depends much on the projection.", "These states are calculated without spin–orbit coupling, which would split Bi 6p."], "structure": {"cell": {"a": 7.799, "b": 4.526, "c": 7.838, "beta": 109.6}, "sites": [["La", "1a", 0, 0, 0], ["La", "1f", 0, 0.5, 0.5], ["Y", "1e", 0.5, 0.5, 0], ["Sc", "1g", 0.5, 0, 0.5], ["Bi", "2m", 0.2676, 0, 0.7496], ["Bi", "2n", 0.2724, 0.5, 0.2637]], "relaxed_in": "r²SCAN+rVV10", "starting_structure": "a calculated one from the Alexandria database"}, "values": {"filled_shells": {"La 5d": {"electrons_per_atom": 2.0, "centre_eV": null, "lower_mark_eV": null, "upper_mark_eV": -1.0}, "La 4f": {"electrons_per_atom": 0.2, "centre_eV": -1.33, "lower_mark_eV": -3.8, "upper_mark_eV": -0.5}, "Y 4d": {"electrons_per_atom": 1.9, "centre_eV": null, "lower_mark_eV": null, "upper_mark_eV": -1.0}, "Sc 3d": {"electrons_per_atom": 1.7, "centre_eV": -1.74, "lower_mark_eV": null, "upper_mark_eV": -0.9}, "Bi 6s": {"electrons_per_atom": 1.6, "centre_eV": -10.55, "lower_mark_eV": -10.9, "upper_mark_eV": -10.1}, "Bi 6p": {"electrons_per_atom": 3.8, "centre_eV": -2.05, "lower_mark_eV": -3.4, "upper_mark_eV": -1.0}}, "states_at_the_fermi_level_per_eV_per_atom": 0.12, "mean_states_per_eV_per_atom_in_ranges_from_the_fermi_level": {"−1.5 to 0 eV": 0.59, "−0.3 to 0 eV": 0.098, "0 to 0.3 eV": 0.13, "0 to 1.5 eV": 0.49}, "shares_at_the_fermi_level_percent": {"Bi 6p": 34, "La 5d": 31, "Sc 3d": 13, "Y 4d": 12, "La 4f": 7, "the rest": 3}, "states_at_the_fermi_level_per_eV_per_atom_of_its_element": {"La 5d": 0.14, "La 4f": 0.032, "Y 4d": 0.11, "Sc 3d": 0.12, "Bi 6s": 0.0, "Bi 6p": 0.079}}, "ground_state": {"method": "r²SCAN+rVV10", "program": "our DFT code", "energy_above_hull_meV_per_atom": 25, "magnetic_order": "none"}, "notes_on_the_results": {"notes": ["Part of La 5d lies far down, among the s bands, which pull its lower mark down to −7.7 eV, and can pull its centre too, which comes out at −2.21 eV, so neither is given as a value.", "Part of Y 4d lies far down, among the s bands, which pull its lower mark down to −7.8 eV, and can pull its centre too, which comes out at −2.19 eV, so neither is given as a value.", "Part of Sc 3d lies far down, among the s bands, which pull its lower mark down to −5.2 eV, so that isn't given as a value.", "Within 1.5 eV of the Fermi level the density of states, per eV and atom and averaged over about 0.1 eV, is highest (1.62) at the lower end of that range. Within 1.5 eV of the Fermi level it is lowest (0.094) at −0.10 eV.", "The remaining notes are on the crystal's structure and ground state.", "Spin–orbit coupling takes the ground state's density of states at the Fermi level from 0.12 to 0.16 per eV per atom."]}, "run_times": {"this_property": ["Our DFT code, r²SCAN+rVV10 single point with density of states (8 atoms, 200 k-points, 1,215-point k-mesh for the density of states): 40 s on 16 vCPUs (AMD EPYC)."]}}